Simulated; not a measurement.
{"formula": "Sr2HfZrO6", "space_group": "Fm-3m", "property": "phonon spectrum", "method": {"name": "harmonic phonons by finite displacements in r²SCAN", "program": "Our DFT code for the forces and phonopy 4.13 for the interpolation, with our own scripts for the force constants and sums", "known_error": "In our tests of r²SCAN, 11 of 136 crystals with a measured structure had an imaginary mode, and in 7 crystals whose lowest mode was at 20i to 73i cm⁻¹, VASP's lay within 9 cm⁻¹ of it."}, "notes": ["The force constants are from frozen waves at 8 distinct wavevectors, on a superlattice that is at least 23 Å across.", "The LO–TO splitting is from Born charges and ε∞ found by perturbation theory in our DFT code with r²SCAN.", "The zone's boundary is listed only where a wave doubles the cell.", "The dispersion's lines are in the reciprocal axes of the conventional cell, and run from Γ up to the wave that doubles the primitive cell. At ζ = 0 the longitudinal modes have their shift for that direction.", "A negative frequency is an imaginary one.", "The values leave out spin–orbit coupling.", "The remaining notes are on the crystal's structure and ground state.", "The gap in r²SCAN is typically 20 to 30% too narrow, by our tests."], "caution": "Some of these results are doubtful; see the notes after them.", "values": {"has_imaginary_modes": true, "most_imaginary_frequency_cm-1": -174, "most_imaginary_at": "Γ", "highest_frequency_cm-1": 867, "optical_frequencies_at_gamma_cm-1": [-174, -174, -174, -45, -45, -45, 74, 74, 74, 137, 137, 137, 191, 191, 191, 286, 286, 286, 376, 376, 376, 578, 578, 578, 623, 623, 867], "frequencies_at_zone_boundary_cm-1": {"X": [-163, 25, 25, 54, 54, 68, 77, 77, 120, 147, 168, 168, 181, 192, 192, 205, 242, 242, 253, 253, 341, 341, 398, 408, 559, 568, 568, 632, 795, 838], "L": [-57, -46, -18, -18, -3, -3, 69, 69, 73, 73, 80, 81, 179, 197, 197, 233, 249, 249, 304, 304, 319, 319, 382, 398, 600, 600, 609, 609, 816, 828]}, "dispersion_cm-1": {"(ζ, 0, 0)": {"ζ = 0": [-174, -174, -174, -45, -45, 0, 0, 0, 74, 74, 74, 119, 137, 137, 137, 191, 191, 277, 286, 286, 369, 376, 376, 376, 578, 578, 623, 623, 762, 867], "ζ = 1/2": [-168, -87, -87, 28, 28, 62, 62, 72, 73, 73, 117, 153, 161, 168, 168, 210, 210, 221, 282, 282, 359, 359, 387, 389, 573, 573, 602, 627, 781, 853], "ζ = 1": [-163, 25, 25, 54, 54, 68, 77, 77, 120, 147, 168, 168, 181, 192, 192, 205, 242, 242, 253, 253, 341, 341, 398, 408, 559, 568, 568, 632, 795, 838]}, "(ζ, ζ, 0)": {"ζ = 0": [-174, -174, -174, -45, -45, 0, 0, 0, 74, 74, 74, 119, 137, 137, 137, 191, 191, 277, 286, 286, 369, 376, 376, 376, 578, 578, 623, 623, 762, 867], "ζ = 1/2": [-102, -60, -47, 33, 47, 53, 64, 66, 83, 90, 102, 142, 152, 203, 213, 214, 216, 261, 281, 288, 328, 337, 393, 395, 569, 598, 610, 616, 802, 837], "ζ = 1": [-163, 25, 25, 54, 54, 68, 77, 77, 120, 147, 168, 168, 181, 192, 192, 205, 242, 242, 253, 253, 341, 341, 398, 408, 559, 568, 568, 632, 795, 838]}, "(ζ, ζ, ζ)": {"ζ = 0": [-174, -174, -174, -45, -45, 0, 0, 0, 74, 74, 74, 119, 137, 137, 137, 191, 191, 277, 286, 286, 369, 376, 376, 376, 578, 578, 623, 623, 762, 867], "ζ = 1/4": [-147, -130, -130, -24, -24, 69, 69, 70, 70, 71, 99, 114, 120, 175, 175, 224, 224, 262, 275, 275, 361, 361, 375, 388, 586, 586, 619, 619, 781, 856], "ζ = 1/2": [-57, -46, -18, -18, -3, -3, 69, 69, 73, 73, 80, 81, 179, 197, 197, 233, 249, 249, 304, 304, 319, 319, 382, 398, 600, 600, 609, 609, 816, 828]}}, "density_of_states": {"bin_width_cm-1": 50, "percent_of_modes": [6, 16, 10, 9, 7, 9, 6, 6, 2, 0, 0, 8, 6, 0, 0, 2, 5, 1], "percent_imaginary": 8.2}, "mean_frequency_cm-1": null, "zero_point_energy_meV_per_atom": null, "vibrational_entropy_J_per_K_mol_atoms": null, "isochoric_heat_capacity_J_per_K_mol_atoms": null}, "structure": {"cell": {"a": 8.265}, "sites": [["Sr", "8c", 0.25, 0.25, 0.25], ["Hf", "4a", 0, 0, 0], ["Zr", "4b", 0.5, 0.5, 0.5], ["O", "24e", 0.2491, 0, 0]], "relaxed_in": "r²SCAN", "starting_structure": "a calculated one from the Materials Project"}, "ground_state": {"method": "r²SCAN", "program": "our DFT code", "energy_above_hull_meV_per_atom": 45, "magnetic_order": "none"}, "notes_on_the_results": {"notes": ["There are imaginary modes at 8 of the 8 wavevectors that were calculated. The lowest calculated mode is 174i cm⁻¹ at Γ. It has 100% of its kinetic energy on O. O moves furthest. So the crystal would distort at 0 K, unless zero-point motion prevents it. Heat can make such a structure stable, which harmonic phonons can't show.", "The optical frequencies at Γ are without the shift of the longitudinal modes, which takes none above the highest.", "The sums over the modes don't count as values, since they need every mode to be real. With every imaginary mode, which is 8.2% of all, taken as a real one of the same size, the sums over the zone give a mean frequency of 275 cm⁻¹, a zero-point energy of 51.2 meV per atom, and at 298 K an entropy of 30.2 and a heat capacity of 20.7 J/(K·mol of atoms). The lowest gap in the spectrum runs from 408 to 559 cm⁻¹.", "The remaining notes are on the crystal's structure and ground state.", "Another structure of this formula, one from our own calculations in space group P2_1/c, lies 45 meV per atom below the crystal."]}, "run_times": {"this_property": ["Our DFT code, r²SCAN single point, 13 runs: from 5 s (10 atoms, 4×4×4 k-mesh) to 31 s (20 atoms, 32 k-points) on 4 vCPUs (Intel Xeon), summing to 3.8 min.", "Our DFT code, r²SCAN single point, 25 runs (40 atoms, 16 k-points): 15 to 33 s each on 16 vCPUs (Intel Xeon), summing to 9.1 min.", "Our DFT code, r²SCAN DFPT permittivity and Born charges with their ground state (10 atoms, 4×4×4 k-mesh, further k-points of its own for the field's response): 10 s on 4 vCPUs (Intel Xeon).", "phonopy, phonon spectrum and thermal properties from given force constants (10 atoms): 3 s on 4 vCPUs (AMD EPYC).", "phonopy, phonon density of states from given force constants (10 atoms): 3 s on 4 vCPUs (AMD EPYC).", "phonopy, phonon dispersion from given force constants (10 atoms): 2 s on 4 vCPUs (AMD EPYC).", "Together these used 2.7 vCPU-hours."]}}